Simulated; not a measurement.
{"subject": "A step of wet etching: the Zr–O bond of Zr(OH)₃–OZr(OH)₃, attacked in water by H₃PO₄, with 1 further water molecule", "context": "The cluster is a free molecule that stands for one site of ZrO₂, with no lattice to hold it. A metal starts with at most four neighbours here, fewer than it has in many solids, and so may react far more easily than its film. Its levels include its uptake of water, which is taken to be fast, so they aren't like for like with a nonmetal's. It can take up only the case's own few waters, which it shares with any second metal, so it may still have too few. The etchant is met in hot phosphoric acid. Clusters and etchants are crossed systematically, so this needn't be a workable etch, and one step's rate isn't a film's etch rate.", "cluster_smiles": "[OH][Zr]([OH])([OH])[O:2][Zr:1]([OH])([OH])[OH]", "etchant_smiles": "[OH:3]P(O)(O)=O", "numbered_atoms": "1 is the centre, 2 leaves it, and 3 or an atom like it attacks. Protons on N, O, S and halogens are free to move, so the names are of the starting forms.", "total_charge": 0, "method": {"search": "A learned potential (OrbMol-v2), with a correction for the solvent that we fitted to DFT, searched at random for the complexes, intermediates and saddles, with protons passing directly or by way of the other molecules. It kept only paths on which the named etchant breaks the named bond, though a water may bind the centre too, and which leave the cluster's other bonds whole. So an attack by another of the molecules, on another bond or on a capping group may be faster. It also left out structures with a further bridge to a metal, which can be much lower. Most of that search ran on a quicker network that we taught to copy the potential, which then refined the lowest. A second search tried more of the waters on each metal, and other ways of sharing them and their protons, at the minima and saddles of the likelier paths, and a third did so again at those that then seemed to decide the barrier. DFT converged those that seemed clearly lower, and ωB97M-V chose among them. B3LYP-D4 binds each of a metal's ligands about 10 kJ/mol more weakly than ωB97M-V. That, and its liking for H₃O⁺, were then allowed for in choosing those forms, the paths and the side wells. All structures are closed shells, so no path by way of radicals, or of the solid's own electrons and holes, was searched.", "structures_and_vibrations": "B3LYP-D4 in PySCF, in a C-PCM continuum of water with SMD's radii (but at least 2 Å for metals), then converged the lowest candidates, followed each saddle downhill to both its ends by relaxations in short steps, and gave the vibrations, by differences of its forces. Its basis is def2-SVP on H to F, and def2-TZVP on heavier atoms without the main groups' f functions, with diffuse functions on N, chalcogens and halogens. Every structure, vibration and energy here is from DFT or beyond. ", "energies": "Final energies are single points by PySCF, in the def2-TZVPD basis with density fitting, in SMD's continuum of water at 25 °C, with SMD18's radii for Br and I and at least 2 Å for each metal. Elements past Kr have def2's scalar-relativistic core potentials, and there is no other relativity, no spin–orbit coupling and no counterpoise correction. The second continuum is C-PCM, with 1.2 times the van der Waals radii (1.32 Å for H, and at least 2.4 Å for metals) and no surface tensions. The values in a vacuum are on the same structures. There most ions with two or more negative charges don't bind their last electrons, which only the basis holds in. CCSD(T) is a composite estimate of its basis limit in a vacuum, with ωB97M-V's solvation energy added: Hartree–Fock in quadruple zeta, MP2's correlation extrapolated from triple and quadruple zeta (both by PySCF), and Psi4's DLPNO-CCSD(T) less its local MP2 in triple zeta, with its normal cut-offs, but for a tight one on pairs and looser ones on triples. The bases are jun-cc-pV(n+d)Z for H, B to F and Al to Cl, cc-pwCVnZ for the d block, and aug-cc-pwCVnZ less its highest diffuse shell for the heavier p block, with core potentials from Cu on. The d block's outer cores and the heavier p block's d shells are correlated, and other cores are frozen. On 14 small reactions of ours, the local approximation was 0.014 eV (0.6% of their mean size) from canonical CCSD(T) on average, and at most 0.04 eV (3%), and bound every complex a little too weakly.", "charges_and_bond_orders": "Charges, Wiberg's bond orders (both in intrinsic atomic orbitals) and frontier levels are ωB97M-V's in SMD. Atoms are numbered by their lines in that point's own structure, and angles are in degrees.", "free_energies": "A free energy adds to each method's energy the zero-point and thermal terms of a rigid rotor and harmonic oscillator, with Grimme's free-rotor entropy for soft modes, at 1 mol/L. Each state is the lowest arrangement that was found for it, with no symmetry number or entropy of conformers, so values are for one bond. Changes of conformer and of hydrogen bonds, the moves of protons away from an intermediate's centre or within the reactants' and products' complexes, and a metal's uptake of water are all taken to be fast.", "barriers_and_rates": "The barrier is the largest rise in free energy along the path, from the separate reactants, their complex, or any intermediate that is reached before that rise's top. B3LYP-D4, with estimated thermal terms, judges which minima off the path are so reached. But where such a minimum seemed deep enough to raise the barrier, and its way in lay within about 30 kJ/mol of that top, ωB97M-V at 25 °C settles it for all methods. Every method's barrier is along the path that is lowest by ωB97M-V, which needn't be its own lowest. Rates are Eyring's, with no tunnelling or recrossing. The continuum is that of pure water at 25 °C at every temperature, which is a rough stand-in for a hot or concentrated bath, and its own entropy is counted in the energy. Bringing molecules together costs a gas's entropy here, so a barrier from the separate reactants probably grows too fast with temperature, by roughly 15 kJ/mol in 100 K, and these rates give no reliable activation energy."}, "known_errors": "These calculations missed their check against measurements, in every method. On 31 measured rates of molecules in water, ωB97M-V's barriers are 13 kJ/mol (17%) off on average, which is over a hundredfold in rate. It orders 49 of 53 clearly different pairs of molecules' rates rightly, but its differences are about as far off as the measured ones are large. Against 19 etch rates of Si, Ge and their compounds, each taken as one site's barrier, it's 27 kJ/mol (30%) off, and orders only 16 of 21 clear pairs rightly, so it doesn't predict selectivities. Its 22 activation energies are 30 kJ/mol (51%) too low on average. No molecule tested an oxidation, fluoride's attack on Si, or any bond of Si or Ge but Si–O, and nothing tested HfO₂, ZrO₂, a low-k film or any III–V compound but AlN. For metals, ωB97M-V's barriers are 15 kJ/mol (29%) too low on average for eight exchanges on dissolved Al and Ga. Against nine etch rates of metals' oxides they are 44 (54%) too low, and order only 8 of 14 clear pairs rightly. In our own tests, three new searches in place of the one, with an earlier and less thorough way of following them up, moved 102 barriers by 4 kJ/mol (6%) on average, 13 of them by over 10, and by at most 26. Converging and vibrating the structures again in a triple-zeta basis on every atom moved 21 smaller cases' barriers by 1.2 kJ/mol (1.4%) on average, and by at most 4. The forces leave out the grid's response. Adding it, on a finer grid, moved 34 structures' free energies by 0.3 kJ/mol on average (0.4% of a typical barrier), and by at most 3.", "separate_reactants": {"about": "The zero of every level is the cluster alone at 1 mol/L, and the etchant together with its waters at 1 mol/L, each in the continuum. Its metal has taken up no more water there, so the other levels include any that it then binds.", "cluster": {"centre": "Zr6", "centre's_charge": 1.84, "centre's_neighbours": [{"atoms": "Zr6–O5", "group": "O(Zr), which leaves", "length_ang": 1.965, "bond_order": 0.93, "charge": -0.84, "hydrogen_bonds_accepted": 0}, {"atoms": "Zr6–O7", "group": "OH", "length_ang": 2.01, "bond_order": 0.8, "charge": -0.86, "hydrogen_bonds_accepted": 1, "angle_from_the_leaving_atom": 103}, {"atoms": "Zr6–O8", "group": "OH", "length_ang": 1.994, "bond_order": 0.86, "charge": -0.87, "hydrogen_bonds_accepted": 0, "angle_from_the_leaving_atom": 111}, {"atoms": "Zr6–O9", "group": "OH", "length_ang": 1.986, "bond_order": 0.89, "charge": -0.86, "hydrogen_bonds_accepted": 0, "angle_from_the_leaving_atom": 114}], "highest_filled_eV": -10.892, "lowest_empty_eV": 0.507}, "etchant_with_its_waters": {"molecules": "H₃PO₄ + H₂O", "highest_filled_eV": -11.222}}, "mechanism": "binding first: the metal takes a new group, beside its waters or in place of one, and the bond breaks afterwards", "lowest_path_found": [{"point": "the reactants' complex", "molecules": "Zr₂H₉O₈⁺ + H₂PO₄⁻", "free_energy_at_25_C_kJ_per_mol": {"ωB97M-V": -39.8, "PBE0-D3(BJ)": -44.8, "r²SCAN-D4": -47.0, "LC-ωPBE-D3(BJ)": -44.8, "ωB97M-V in C-PCM": -23.7}, "energy_without_thermal_terms_by_ωB97M-V_kJ_per_mol": -117.9, "centre": "Zr6", "centre's_charge": 1.81, "centre's_neighbours": [{"atoms": "Zr6–O5", "group": "O(Zr), which leaves", "length_ang": 1.97, "bond_order": 0.9, "charge": -0.81, "hydrogen_bonds_accepted": 0}, {"atoms": "Zr6–O7", "group": "OH", "length_ang": 1.97, "bond_order": 0.95, "charge": -0.82, "hydrogen_bonds_accepted": 0, "angle_from_the_leaving_atom": 102}, {"atoms": "Zr6–O8", "group": "OH", "length_ang": 1.986, "bond_order": 0.89, "charge": -0.85, "hydrogen_bonds_accepted": 0, "angle_from_the_leaving_atom": 109}, {"atoms": "Zr6–O9", "group": "OH₂", "length_ang": 2.264, "bond_order": 0.36, "charge": -0.73, "hydrogen_bonds_accepted": 0, "angle_from_the_leaving_atom": 90}, {"atoms": "Zr6–O15", "group": "OH₂", "length_ang": 2.219, "bond_order": 0.39, "charge": -0.72, "hydrogen_bonds_accepted": 0, "angle_from_the_leaving_atom": 120}]}, {"point": "saddle 1", "what": "Between the two ends of its descents, Zr6–O14 forms.", "unstable_mode_per_cm": "91i", "that_mode_mostly_changes": ["Zr6–O14"], "free_energy_at_25_C_kJ_per_mol": {"ωB97M-V": -41.9, "PBE0-D3(BJ)": -45.0, "r²SCAN-D4": -49.4, "LC-ωPBE-D3(BJ)": -46.1, "ωB97M-V in C-PCM": -52.8}, "energy_without_thermal_terms_by_ωB97M-V_kJ_per_mol": -116.4, "note": "By ωB97M-V, with the thermal terms, it lies under a neighbouring minimum, and so is no barrier from that side.", "centre": "Zr6", "centre's_charge": 1.83, "centre's_neighbours": [{"atoms": "Zr6–O5", "group": "O(Zr), which leaves", "length_ang": 1.97, "bond_order": 0.88, "charge": -0.82, "hydrogen_bonds_accepted": 0}, {"atoms": "Zr6–O7", "group": "OH", "length_ang": 1.993, "bond_order": 0.86, "charge": -0.88, "hydrogen_bonds_accepted": 0, "angle_from_the_leaving_atom": 112}, {"atoms": "Zr6–O8", "group": "OH", "length_ang": 1.973, "bond_order": 0.94, "charge": -0.83, "hydrogen_bonds_accepted": 0, "angle_from_the_leaving_atom": 109}, {"atoms": "Zr6–O9", "group": "OH", "length_ang": 2.027, "bond_order": 0.73, "charge": -0.83, "hydrogen_bonds_accepted": 1, "angle_from_the_leaving_atom": 109}, {"atoms": "Zr6–O14", "group": "O(P)", "length_ang": 3.213, "bond_order": 0.05, "charge": -1.02, "hydrogen_bonds_accepted": 2, "angle_from_the_leaving_atom": 83}]}, {"point": "intermediate 1", "what": "an intermediate with the bond whole, and a new group other than water on the metal", "molecules": "Zr₂H₁₁PO₁₂", "free_energy_at_25_C_kJ_per_mol": {"ωB97M-V": -90.9, "PBE0-D3(BJ)": -80.7, "r²SCAN-D4": -88.2, "LC-ωPBE-D3(BJ)": -90.8, "ωB97M-V in C-PCM": -96.9}, "energy_without_thermal_terms_by_ωB97M-V_kJ_per_mol": -168.8, "centre": "Zr6", "centre's_charge": 1.71, "centre's_neighbours": [{"atoms": "Zr6–O5", "group": "O(Zr), which leaves", "length_ang": 2.021, "bond_order": 0.81, "charge": -0.82, "hydrogen_bonds_accepted": 0}, {"atoms": "Zr6–O4", "group": "OH₂", "length_ang": 2.422, "bond_order": 0.25, "charge": -0.73, "hydrogen_bonds_accepted": 0, "angle_from_the_leaving_atom": 83}, {"atoms": "Zr6–O7", "group": "OH₂", "length_ang": 2.37, "bond_order": 0.27, "charge": -0.71, "hydrogen_bonds_accepted": 0, "angle_from_the_leaving_atom": 159}, {"atoms": "Zr6–O8", "group": "OH", "length_ang": 1.99, "bond_order": 0.89, "charge": -0.84, "hydrogen_bonds_accepted": 0, "angle_from_the_leaving_atom": 102}, {"atoms": "Zr6–O9", "group": "OH", "length_ang": 1.993, "bond_order": 0.89, "charge": -0.84, "hydrogen_bonds_accepted": 0, "angle_from_the_leaving_atom": 102}, {"atoms": "Zr6–O14", "group": "O(P)", "length_ang": 2.14, "bond_order": 0.51, "charge": -0.97, "hydrogen_bonds_accepted": 0, "angle_from_the_leaving_atom": 92}]}, {"point": "saddle 2", "what": "Between the two ends of its descents, H23 moves from O10 to O5.", "unstable_mode_per_cm": "705i", "that_mode_mostly_changes": ["O10–H23", "O5–H23"], "free_energy_at_25_C_kJ_per_mol": {"ωB97M-V": -68.5, "PBE0-D3(BJ)": -63.6, "r²SCAN-D4": -70.9, "LC-ωPBE-D3(BJ)": -72.9, "ωB97M-V in C-PCM": -63.2}, "energy_without_thermal_terms_by_ωB97M-V_kJ_per_mol": -139.7, "centre": "Zr6", "centre's_charge": 1.73, "centre's_neighbours": [{"atoms": "Zr6–O5", "group": "OH(Zr), which leaves", "length_ang": 2.166, "bond_order": 0.48, "charge": -0.83, "hydrogen_bonds_accepted": 0}, {"atoms": "Zr6–O7", "group": "OH₂", "length_ang": 2.393, "bond_order": 0.25, "charge": -0.71, "hydrogen_bonds_accepted": 1, "angle_from_the_leaving_atom": 77}, {"atoms": "Zr6–O8", "group": "OH", "length_ang": 1.977, "bond_order": 0.93, "charge": -0.82, "hydrogen_bonds_accepted": 0, "angle_from_the_leaving_atom": 159}, {"atoms": "Zr6–O9", "group": "OH₂", "length_ang": 2.269, "bond_order": 0.35, "charge": -0.71, "hydrogen_bonds_accepted": 0, "angle_from_the_leaving_atom": 86}, {"atoms": "Zr6–O12", "group": "O(P)", "length_ang": 2.076, "bond_order": 0.64, "charge": -0.95, "hydrogen_bonds_accepted": 0, "angle_from_the_leaving_atom": 84}, {"atoms": "Zr6–O15", "group": "OH", "length_ang": 1.981, "bond_order": 0.92, "charge": -0.83, "hydrogen_bonds_accepted": 0, "angle_from_the_leaving_atom": 98}], "other_changing_bonds": [{"atoms": "O5–H23", "length_ang": 1.161, "bond_order": 0.46}, {"atoms": "O10–H23", "length_ang": 1.274, "bond_order": 0.36}]}, {"point": "intermediate 2", "what": "an intermediate with the bond whole, and a new group other than water on the metal", "molecules": "Zr₂H₁₁PO₁₂", "free_energy_at_25_C_kJ_per_mol": {"ωB97M-V": -88.0, "PBE0-D3(BJ)": -80.2, "r²SCAN-D4": -86.1, "LC-ωPBE-D3(BJ)": -92.6, "ωB97M-V in C-PCM": -93.7}, "energy_without_thermal_terms_by_ωB97M-V_kJ_per_mol": -159.9, "centre": "Zr6", "centre's_charge": 1.78, "centre's_neighbours": [{"atoms": "Zr6–O5", "group": "OH(Zr), which leaves", "length_ang": 2.245, "bond_order": 0.36, "charge": -0.81, "hydrogen_bonds_accepted": 0}, {"atoms": "Zr6–O7", "group": "OH", "length_ang": 1.952, "bond_order": 1.0, "charge": -0.8, "hydrogen_bonds_accepted": 0, "angle_from_the_leaving_atom": 178}, {"atoms": "Zr6–O8", "group": "OH", "length_ang": 2.045, "bond_order": 0.71, "charge": -0.84, "hydrogen_bonds_accepted": 1, "angle_from_the_leaving_atom": 82}, {"atoms": "Zr6–O9", "group": "OH", "length_ang": 2.006, "bond_order": 0.83, "charge": -0.88, "hydrogen_bonds_accepted": 0, "angle_from_the_leaving_atom": 82}, {"atoms": "Zr6–O14", "group": "O(P)", "length_ang": 2.054, "bond_order": 0.62, "charge": -0.94, "hydrogen_bonds_accepted": 0, "angle_from_the_leaving_atom": 85}]}, {"point": "saddle 3", "what": "Between the two ends of its descents, Zr6–O14 forms.", "unstable_mode_per_cm": "73i", "that_mode_mostly_changes": ["Zr6–O14"], "free_energy_at_25_C_kJ_per_mol": {"ωB97M-V": -70.4, "PBE0-D3(BJ)": -60.3, "r²SCAN-D4": -68.0, "LC-ωPBE-D3(BJ)": -74.1, "ωB97M-V in C-PCM": -60.3}, "energy_without_thermal_terms_by_ωB97M-V_kJ_per_mol": -147.2, "centre": "Zr6", "centre's_charge": 1.81, "centre's_neighbours": [{"atoms": "Zr6–O5", "group": "OH(Zr), which leaves", "length_ang": 2.143, "bond_order": 0.51, "charge": -0.79, "hydrogen_bonds_accepted": 0}, {"atoms": "Zr6–O7", "group": "OH", "length_ang": 1.975, "bond_order": 0.9, "charge": -0.83, "hydrogen_bonds_accepted": 0, "angle_from_the_leaving_atom": 95}, {"atoms": "Zr6–O8", "group": "OH", "length_ang": 1.96, "bond_order": 0.99, "charge": -0.8, "hydrogen_bonds_accepted": 0, "angle_from_the_leaving_atom": 95}, {"atoms": "Zr6–O9", "group": "OH₂", "length_ang": 2.297, "bond_order": 0.32, "charge": -0.69, "hydrogen_bonds_accepted": 0, "angle_from_the_leaving_atom": 173}, {"atoms": "Zr6–O10", "group": "O(P)", "length_ang": 2.043, "bond_order": 0.69, "charge": -0.95, "hydrogen_bonds_accepted": 0, "angle_from_the_leaving_atom": 93}, {"atoms": "Zr6–O14", "group": "O(P)", "length_ang": 3.092, "bond_order": 0.06, "charge": -1.07, "hydrogen_bonds_accepted": 1, "angle_from_the_leaving_atom": 95}]}, {"point": "intermediate 3", "what": "an intermediate with the bond whole, and a new group other than water on the metal", "molecules": "Zr₂H₁₁PO₁₂", "free_energy_at_25_C_kJ_per_mol": {"ωB97M-V": -109.4, "PBE0-D3(BJ)": -92.8, "r²SCAN-D4": -104.2, "LC-ωPBE-D3(BJ)": -111.2, "ωB97M-V in C-PCM": -127.4}, "energy_without_thermal_terms_by_ωB97M-V_kJ_per_mol": -183.8, "centre": "Zr6", "centre's_charge": 1.8, "centre's_neighbours": [{"atoms": "Zr6–O5", "group": "OH(Zr), which leaves", "length_ang": 2.104, "bond_order": 0.57, "charge": -0.8, "hydrogen_bonds_accepted": 0}, {"atoms": "Zr6–O7", "group": "OH", "length_ang": 1.968, "bond_order": 0.94, "charge": -0.82, "hydrogen_bonds_accepted": 0, "angle_from_the_leaving_atom": 98}, {"atoms": "Zr6–O9", "group": "OH", "length_ang": 1.963, "bond_order": 0.97, "charge": -0.81, "hydrogen_bonds_accepted": 0, "angle_from_the_leaving_atom": 111}, {"atoms": "Zr6–O10", "group": "O(P)", "length_ang": 2.15, "bond_order": 0.54, "charge": -0.99, "hydrogen_bonds_accepted": 0, "angle_from_the_leaving_atom": 130}, {"atoms": "Zr6–O14", "group": "O(P)", "length_ang": 2.215, "bond_order": 0.43, "charge": -0.98, "hydrogen_bonds_accepted": 1, "angle_from_the_leaving_atom": 86}]}, {"point": "saddle 4", "what": "Between the two ends of its descents, Zr6–O5 breaks.", "unstable_mode_per_cm": "75i", "that_mode_mostly_changes": ["O5–Zr6"], "free_energy_at_25_C_kJ_per_mol": {"ωB97M-V": -59.6, "PBE0-D3(BJ)": -53.8, "r²SCAN-D4": -63.0, "LC-ωPBE-D3(BJ)": -64.7, "ωB97M-V in C-PCM": -53.4}, "energy_without_thermal_terms_by_ωB97M-V_kJ_per_mol": -144.0, "centre": "Zr6", "centre's_charge": 1.81, "centre's_neighbours": [{"atoms": "Zr6–O5", "group": "OH(Zr), which leaves", "length_ang": 3.188, "bond_order": 0.06, "charge": -0.82, "hydrogen_bonds_accepted": 1}, {"atoms": "Zr6–O7", "group": "OH", "length_ang": 1.966, "bond_order": 0.96, "charge": -0.81, "hydrogen_bonds_accepted": 0, "angle_from_the_leaving_atom": 70}, {"atoms": "Zr6–O8", "group": "OH₂", "length_ang": 2.188, "bond_order": 0.43, "charge": -0.71, "hydrogen_bonds_accepted": 0, "angle_from_the_leaving_atom": 93}, {"atoms": "Zr6–O9", "group": "OH", "length_ang": 1.959, "bond_order": 0.99, "charge": -0.8, "hydrogen_bonds_accepted": 0, "angle_from_the_leaving_atom": 168}, {"atoms": "Zr6–O10", "group": "O(P)", "length_ang": 2.126, "bond_order": 0.57, "charge": -0.98, "hydrogen_bonds_accepted": 0, "angle_from_the_leaving_atom": 72}, {"atoms": "Zr6–O14", "group": "O(P)", "length_ang": 2.185, "bond_order": 0.46, "charge": -0.98, "hydrogen_bonds_accepted": 1, "angle_from_the_leaving_atom": 69}]}, {"point": "the products' complex", "molecules": "ZrH₅PO₇ + ZrH₆O₅", "free_energy_at_25_C_kJ_per_mol": {"ωB97M-V": -65.6, "PBE0-D3(BJ)": -63.6, "r²SCAN-D4": -70.5, "LC-ωPBE-D3(BJ)": -72.6, "ωB97M-V in C-PCM": -57.8}, "energy_without_thermal_terms_by_ωB97M-V_kJ_per_mol": -142.1, "centre": "Zr6", "centre's_charge": 1.83, "centre's_neighbours": [{"atoms": "Zr6–O5", "group": "OH(Zr), which leaves", "length_ang": 3.766, "bond_order": 0, "charge": -0.83, "hydrogen_bonds_accepted": 1}, {"atoms": "Zr6–O7", "group": "OH", "length_ang": 1.963, "bond_order": 0.96, "charge": -0.81, "hydrogen_bonds_accepted": 0}, {"atoms": "Zr6–O8", "group": "OH₂", "length_ang": 2.183, "bond_order": 0.44, "charge": -0.72, "hydrogen_bonds_accepted": 0}, {"atoms": "Zr6–O9", "group": "OH", "length_ang": 1.961, "bond_order": 0.98, "charge": -0.8, "hydrogen_bonds_accepted": 0}, {"atoms": "Zr6–O10", "group": "O(P)", "length_ang": 2.13, "bond_order": 0.56, "charge": -0.98, "hydrogen_bonds_accepted": 0}, {"atoms": "Zr6–O14", "group": "O(P)", "length_ang": 2.168, "bond_order": 0.49, "charge": -0.97, "hydrogen_bonds_accepted": 1}]}], "barrier": {"at_25_C_kJ_per_mol": {"ωB97M-V": 58.6, "PBE0-D3(BJ)": 49.6, "r²SCAN-D4": 53.3, "LC-ωPBE-D3(BJ)": 52.4, "ωB97M-V in C-PCM": 91.5}, "range_over_the_methods_kJ_per_mol": 41.9, "that_range_as_percent_of_ωB97M-V's_barrier": 71, "by_ωB97M-V_it_runs": "from intermediate 5, a side well that is reached more easily than that top, to saddle 4", "its_parts_by_ωB97M-V_kJ_per_mol": {"energy_in_a_vacuum": 84.4, "the_continuum": -36.0, "zero_point_energy": 1.1, "thermal_enthalpy": -7.6, "minus_T_times_entropy": 16.7}, "the_same_rise_by_the_structures'_B3LYP-D4_kJ_per_mol": 48.9}, "rates": [{"celsius": 25, "barrier_by_ωB97M-V_kJ_per_mol": 58.6, "log10_of_the_rate_per_second_with_1_mol_per_L_of_etchant": {"ωB97M-V": 2.5, "PBE0-D3(BJ)": 4.1, "r²SCAN-D4": 3.5, "LC-ωPBE-D3(BJ)": 3.6, "ωB97M-V in C-PCM": -3.2}}, {"celsius": 80, "barrier_by_ωB97M-V_kJ_per_mol": 61.2, "log10_of_the_rate_per_second_with_1_mol_per_L_of_etchant": {"ωB97M-V": 3.8, "PBE0-D3(BJ)": 5.1, "r²SCAN-D4": 4.6, "LC-ωPBE-D3(BJ)": 4.7, "ωB97M-V in C-PCM": -1.1}}, {"celsius": 160, "barrier_by_ωB97M-V_kJ_per_mol": 65.1, "log10_of_the_rate_per_second_with_1_mol_per_L_of_etchant": {"ωB97M-V": 5.1, "PBE0-D3(BJ)": 6.2, "r²SCAN-D4": 5.7, "LC-ωPBE-D3(BJ)": 5.8, "ωB97M-V in C-PCM": 1.1}}], "another_path": {"mechanism": "binding first: the metal takes a new group, beside its waters or in place of one, and the bond breaks afterwards", "points": ["the reactants' complex", {"point": "saddle 5", "what": "Between the two ends of its descents, Zr6–O13 forms.", "unstable_mode_per_cm": "62i", "that_mode_mostly_changes": ["Zr6–O13"], "free_energy_at_25_C_kJ_per_mol": {"ωB97M-V": -34.7, "PBE0-D3(BJ)": -36.3, "r²SCAN-D4": -41.6, "LC-ωPBE-D3(BJ)": -38.2, "ωB97M-V in C-PCM": -19.0}, "energy_without_thermal_terms_by_ωB97M-V_kJ_per_mol": -119.4, "centre": "Zr6", "centre's_charge": 1.8, "centre's_neighbours": [{"atoms": "Zr6–O5", "group": "O(Zr), which leaves", "length_ang": 1.985, "bond_order": 0.86, "charge": -0.81, "hydrogen_bonds_accepted": 0}, {"atoms": "Zr6–O7", "group": "OH", "length_ang": 1.97, "bond_order": 0.94, "charge": -0.82, "hydrogen_bonds_accepted": 0, "angle_from_the_leaving_atom": 100}, {"atoms": "Zr6–O8", "group": "OH", "length_ang": 1.972, "bond_order": 0.94, "charge": -0.83, "hydrogen_bonds_accepted": 0, "angle_from_the_leaving_atom": 107}, {"atoms": "Zr6–O9", "group": "OH₂", "length_ang": 2.252, "bond_order": 0.37, "charge": -0.72, "hydrogen_bonds_accepted": 0, "angle_from_the_leaving_atom": 88}, {"atoms": "Zr6–O13", "group": "OH(P)", "length_ang": 3.511, "bond_order": 0.03, "charge": -0.89, "hydrogen_bonds_accepted": 0, "angle_from_the_leaving_atom": 75}, {"atoms": "Zr6–O15", "group": "OH₂", "length_ang": 2.246, "bond_order": 0.37, "charge": -0.72, "hydrogen_bonds_accepted": 0, "angle_from_the_leaving_atom": 139}]}, {"point": "intermediate 4", "what": "an intermediate with the bond whole, and a new group other than water on the metal", "molecules": "Zr₂H₁₁PO₁₂", "free_energy_at_25_C_kJ_per_mol": {"ωB97M-V": -50.5, "PBE0-D3(BJ)": -42.9, "r²SCAN-D4": -52.5, "LC-ωPBE-D3(BJ)": -50.1, "ωB97M-V in C-PCM": -42.6}, "energy_without_thermal_terms_by_ωB97M-V_kJ_per_mol": -136.1, "centre": "Zr6", "centre's_charge": 1.74, "centre's_neighbours": [{"atoms": "Zr6–O5", "group": "O(Zr), which leaves", "length_ang": 2.003, "bond_order": 0.84, "charge": -0.81, "hydrogen_bonds_accepted": 0}, {"atoms": "Zr6–O7", "group": "OH", "length_ang": 1.968, "bond_order": 0.94, "charge": -0.82, "hydrogen_bonds_accepted": 0, "angle_from_the_leaving_atom": 102}, {"atoms": "Zr6–O8", "group": "OH", "length_ang": 1.972, "bond_order": 0.94, "charge": -0.82, "hydrogen_bonds_accepted": 0, "angle_from_the_leaving_atom": 102}, {"atoms": "Zr6–O9", "group": "OH₂", "length_ang": 2.306, "bond_order": 0.33, "charge": -0.72, "hydrogen_bonds_accepted": 0, "angle_from_the_leaving_atom": 85}, {"atoms": "Zr6–O13", "group": "OH(P)", "length_ang": 2.553, "bond_order": 0.19, "charge": -0.84, "hydrogen_bonds_accepted": 0, "angle_from_the_leaving_atom": 85}, {"atoms": "Zr6–O15", "group": "OH₂", "length_ang": 2.296, "bond_order": 0.32, "charge": -0.73, "hydrogen_bonds_accepted": 0, "angle_from_the_leaving_atom": 156}]}, {"point": "saddle 6", "what": "Between the two ends of its descents, H24 moves from O13 to O1.", "unstable_mode_per_cm": "906i", "that_mode_mostly_changes": ["O13–H24", "O1–H24"], "free_energy_at_25_C_kJ_per_mol": {"ωB97M-V": -45.4, "PBE0-D3(BJ)": -40.1, "r²SCAN-D4": -50.6, "LC-ωPBE-D3(BJ)": -48.7, "ωB97M-V in C-PCM": -28.7}, "energy_without_thermal_terms_by_ωB97M-V_kJ_per_mol": -127.4, "centre": "Zr6", "centre's_charge": 1.73, "centre's_neighbours": [{"atoms": "Zr6–O5", "group": "O(Zr), which leaves", "length_ang": 2.027, "bond_order": 0.77, "charge": -0.8, "hydrogen_bonds_accepted": 0}, {"atoms": "Zr6–O7", "group": "OH", "length_ang": 1.979, "bond_order": 0.93, "charge": -0.83, "hydrogen_bonds_accepted": 0, "angle_from_the_leaving_atom": 102}, {"atoms": "Zr6–O8", "group": "OH", "length_ang": 1.973, "bond_order": 0.94, "charge": -0.82, "hydrogen_bonds_accepted": 0, "angle_from_the_leaving_atom": 100}, {"atoms": "Zr6–O9", "group": "OH₂", "length_ang": 2.34, "bond_order": 0.3, "charge": -0.72, "hydrogen_bonds_accepted": 0, "angle_from_the_leaving_atom": 84}, {"atoms": "Zr6–O13", "group": "OH(P)", "length_ang": 2.344, "bond_order": 0.3, "charge": -0.91, "hydrogen_bonds_accepted": 0, "angle_from_the_leaving_atom": 87}, {"atoms": "Zr6–O15", "group": "OH₂", "length_ang": 2.294, "bond_order": 0.32, "charge": -0.73, "hydrogen_bonds_accepted": 0, "angle_from_the_leaving_atom": 159}], "other_changing_bonds": [{"atoms": "O1–H24", "length_ang": 1.221, "bond_order": 0.41}, {"atoms": "O13–H24", "length_ang": 1.211, "bond_order": 0.41}]}, "intermediate 1", "saddle 2", "intermediate 2", "saddle 3", "intermediate 3", "saddle 4", "the products' complex"], "barrier_at_25_C_kJ_per_mol": {"ωB97M-V": 58.6, "PBE0-D3(BJ)": 49.6, "r²SCAN-D4": 53.3, "LC-ωPBE-D3(BJ)": 52.4, "ωB97M-V in C-PCM": 91.5}}, "other_minima": [{"point": "intermediate 5", "what": "an intermediate with the bond whole, and a new group other than water on the metal", "molecules": "Zr₂H₁₁PO₁₂", "free_energy_at_25_C_kJ_per_mol": {"ωB97M-V": -118.2, "PBE0-D3(BJ)": -103.4, "r²SCAN-D4": -116.2, "LC-ωPBE-D3(BJ)": -117.2, "ωB97M-V in C-PCM": -144.9}, "energy_without_thermal_terms_by_ωB97M-V_kJ_per_mol": -192.4, "centre": "Zr6", "centre's_charge": 1.75, "centre's_neighbours": [{"atoms": "Zr6–O5", "group": "O(Zr), which leaves", "length_ang": 1.963, "bond_order": 0.93, "charge": -0.81, "hydrogen_bonds_accepted": 0}, {"atoms": "Zr6–O7", "group": "OH", "length_ang": 2.001, "bond_order": 0.85, "charge": -0.87, "hydrogen_bonds_accepted": 0, "angle_from_the_leaving_atom": 111}, {"atoms": "Zr6–O8", "group": "OH", "length_ang": 1.984, "bond_order": 0.91, "charge": -0.84, "hydrogen_bonds_accepted": 0, "angle_from_the_leaving_atom": 107}, {"atoms": "Zr6–O10", "group": "O(P)", "length_ang": 2.189, "bond_order": 0.48, "charge": -1.01, "hydrogen_bonds_accepted": 0, "angle_from_the_leaving_atom": 106}, {"atoms": "Zr6–O14", "group": "O(P)", "length_ang": 2.287, "bond_order": 0.36, "charge": -1.0, "hydrogen_bonds_accepted": 1, "angle_from_the_leaving_atom": 92}]}], "ways_into_side_wells": [{"from": "intermediate 1", "to": "intermediate 5", "point": "saddle 7", "what": "Between the two ends of its descents, Zr6–O14 forms.", "unstable_mode_per_cm": "55i", "that_mode_mostly_changes": ["Zr6–O14"], "free_energy_at_25_C_kJ_per_mol": {"ωB97M-V": -94.7, "PBE0-D3(BJ)": -85.3, "r²SCAN-D4": -94.7, "LC-ωPBE-D3(BJ)": -95.9, "ωB97M-V in C-PCM": -114.4}, "energy_without_thermal_terms_by_ωB97M-V_kJ_per_mol": -168.4, "note": "By ωB97M-V, with the thermal terms, it lies under a neighbouring minimum, and so is no barrier from that side.", "centre": "Zr6", "centre's_charge": 1.81, "centre's_neighbours": [{"atoms": "Zr6–O5", "group": "O(Zr), which leaves", "length_ang": 1.942, "bond_order": 0.97, "charge": -0.8, "hydrogen_bonds_accepted": 0}, {"atoms": "Zr6–O7", "group": "OH", "length_ang": 1.983, "bond_order": 0.91, "charge": -0.84, "hydrogen_bonds_accepted": 0, "angle_from_the_leaving_atom": 107}, {"atoms": "Zr6–O8", "group": "OH", "length_ang": 1.979, "bond_order": 0.9, "charge": -0.85, "hydrogen_bonds_accepted": 0, "angle_from_the_leaving_atom": 113}, {"atoms": "Zr6–O10", "group": "O(P)", "length_ang": 2.063, "bond_order": 0.64, "charge": -0.96, "hydrogen_bonds_accepted": 0, "angle_from_the_leaving_atom": 107}, {"atoms": "Zr6–O14", "group": "O(P)", "length_ang": 3.091, "bond_order": 0.06, "charge": -1.05, "hydrogen_bonds_accepted": 1, "angle_from_the_leaving_atom": 82}]}], "net_reaction": {"about": "That bond's reaction with the neutral reagent, between separate molecules in the continuum with no explicit water, each at 1 mol/L but for water, which is pure. Against eight measured equilibria, ωB97M-V's net reactions are 28 kJ/mol (109%) too favourable for the four in which HF replaces a borate's OH, and 6 (47%) off on average for the rest.", "smiles": "O=P(O)(O)O + [OH][Zr]([OH])([OH])[O][Zr]([OH])([OH])[OH] >> O=P(O)(O)[O][Zr]([OH])([OH])[OH] + [OH][Zr]([OH])([OH])[OH]", "free_energy_at_25_C_kJ_per_mol": {"ωB97M-V": -19.7, "PBE0-D3(BJ)": -18.8, "r²SCAN-D4": -15.9, "LC-ωPBE-D3(BJ)": -23.1, "CCSD(T)": -13.1, "ωB97M-V in C-PCM": -10.2}, "energy_without_thermal_terms_by_ωB97M-V_kJ_per_mol": -13.8}, "other_saddles_or_held_points": {"about": "These are the structures' own B3LYP-D4 energies, with no thermal terms, above the reactants' complex. None is on the paths above.", "list": [{"between": ["intermediate 2", "an intermediate with the bond whole, and a new group other than water on the metal"], "is_a_saddle": true, "energy_kJ_per_mol": -28.7, "changing_bonds_ang": ["Zr–O 3.10"]}, {"between": ["intermediate 3", "an intermediate with the bond whole, and a new group other than water on the metal"], "is_a_saddle": true, "energy_kJ_per_mol": -10.9, "changing_bonds_ang": ["O–H 1.25", "O–H 1.18"]}, {"between": ["the products' complex", "intermediate 2"], "is_a_saddle": true, "energy_kJ_per_mol": 12.7, "changing_bonds_ang": ["O–Zr 3.29"]}]}, "starts_in_the_search": 9776, "series": ["M(OH)₃–OM(OH)₃, in which what changes is the element M", "Zr(OH)₃–OZr(OH)₃ with each etchant"], "structures_ang": {"the separate cluster": ["O -2.193 0.197 0.410", "Zr -0.830 1.626 0.613", "O -0.705 2.315 2.484", "O -1.152 3.175 -0.607", "O 0.803 0.642 0.095", "Zr 1.154 -1.198 -0.498", "O -0.678 -2.026 -0.481", "O 2.355 -2.143 0.782", "O 2.017 -1.304 -2.283", "H -1.859 -0.671 0.086", "H -0.730 1.782 3.292", "H -1.416 3.128 -1.537", "H -1.011 -2.685 -1.108", "H 2.250 -2.194 1.743", "H 1.997 -0.644 -2.992"], "the reactants' complex": ["O -0.393 1.991 -1.586", "Zr -0.118 0.128 -2.286", "O -1.592 -0.972 -1.419", "O -0.050 0.007 -4.249", "O 1.481 -0.556 -1.394", "Zr 1.940 -1.065 0.453", "O 3.667 -0.155 0.715", "O 2.490 -2.973 0.495", "O -0.209 -1.678 0.812", "O -1.281 0.250 2.219", "P -2.213 1.250 1.540", "O -2.990 0.507 0.357", "O -1.334 2.382 0.838", "O -3.218 1.907 2.424", "O 1.272 0.209 2.143", "H -0.564 2.774 -2.130", "H -2.185 -1.565 -1.905", "H 0.622 -0.356 -4.844", "H 4.158 0.422 1.315", "H 3.336 -3.309 0.824", "H -0.734 -1.669 -0.030", "H -0.726 -1.051 1.400", "H -2.445 -0.047 -0.270", "H -0.963 2.184 -0.077", "H 1.771 1.001 2.395", "H 0.278 0.385 2.257"], "saddle 1": ["O -0.128 -2.216 -1.313", "Zr 1.696 -1.577 -0.241", "O 2.638 -1.865 -1.952", "O 2.860 -2.717 0.911", "O 1.915 0.334 0.095", "Zr 1.086 2.087 0.445", "O 0.197 2.152 2.228", "O 2.499 3.463 0.494", "O -0.231 2.511 -1.036", "O -2.567 1.444 -0.924", "P -2.529 0.126 -0.046", "O -4.017 0.051 0.549", "O -2.388 -1.113 -0.889", "O -1.507 0.290 1.057", "O 0.163 -1.614 1.403", "H -0.054 -2.337 -2.273", "H 2.580 -2.146 -2.873", "H 2.864 -2.646 1.878", "H -0.593 1.577 2.227", "H 3.391 3.448 0.119", "H -0.077 3.152 -1.747", "H -1.657 1.899 -1.007", "H -4.258 0.803 1.116", "H -1.037 -1.776 -1.126", "H -0.302 -2.443 1.597", "H -0.544 -0.885 1.311"], "intermediate 1": ["O 2.266 -2.260 -2.968", "Zr 0.945 -1.590 -1.658", "O 1.418 -1.963 0.290", "O 1.622 0.615 1.237", "O 0.740 0.341 -1.568", "Zr 0.107 1.755 -0.271", "O -0.356 2.813 1.799", "O 1.528 3.140 -0.424", "O -1.290 2.704 -1.329", "O -2.585 -1.674 0.020", "P -1.933 -0.859 1.218", "O -2.962 -0.634 2.266", "O -0.775 -1.776 1.814", "O -1.283 0.399 0.628", "O -0.920 -2.316 -1.912", "H 2.855 -1.774 -3.564", "H 2.038 -2.650 0.579", "H 1.651 -0.349 1.015", "H -1.206 2.605 2.221", "H 2.281 3.496 0.064", "H -2.190 2.443 -1.571", "H -1.961 -1.922 -0.735", "H -0.257 3.778 1.845", "H 1.378 0.666 2.174", "H -1.152 -3.111 -2.414", "H 0.042 -1.877 1.242"], "saddle 2": ["O -0.590 0.733 -2.489", "Zr 0.532 1.914 -1.323", "O 2.419 1.395 -1.739", "O 0.095 3.827 -1.377", "O 0.200 1.027 0.439", "Zr 0.675 -0.985 1.085", "O -0.767 -1.366 -0.787", "O 0.808 -2.957 1.051", "O 2.303 -0.950 -0.495", "O -1.995 1.385 1.413", "P -2.428 -0.015 1.900", "O -1.113 -0.827 2.128", "O -3.151 -0.770 0.669", "O -3.372 -0.023 3.051", "O 1.942 -0.503 2.529", "H -1.409 0.988 -2.940", "H 3.202 1.966 -1.769", "H -0.719 -2.236 -1.212", "H -0.758 -0.684 -1.514", "H 0.571 -3.728 0.520", "H 2.300 -1.668 -1.148", "H 2.506 -0.106 -0.991", "H -0.835 1.285 0.898", "H -2.492 -1.042 -0.010", "H 2.608 -1.032 2.989", "H -0.533 4.370 -0.878"], "intermediate 2": ["O -3.011 2.476 -0.303", "Zr -1.469 1.305 0.039", "O -2.580 -0.535 -0.685", "O -1.545 0.522 1.901", "O -0.094 0.544 -1.326", "Zr 1.066 -1.371 -1.160", "O 2.045 -3.058 -1.071", "O -0.777 -2.194 -1.487", "O 2.011 -0.605 -2.754", "O 3.251 -0.302 2.538", "P 1.986 0.141 1.902", "O 0.819 0.191 2.972", "O 2.157 1.604 1.327", "O 1.477 -0.762 0.758", "O -0.063 2.687 0.576", "H -3.246 2.965 -1.106", "H -3.293 -0.926 -0.156", "H -2.160 -0.198 2.107", "H 2.524 -3.892 -1.102", "H -1.968 -1.285 -0.993", "H 0.138 1.096 -2.089", "H 1.293 2.058 1.022", "H -0.112 0.304 2.586", "H -0.907 -3.152 -1.425", "H -0.282 3.472 1.101", "H 2.741 -1.085 -3.173"], "saddle 3": ["O 1.649 0.545 -1.016", "Zr 1.954 -1.262 0.315", "O 3.416 -1.728 -0.953", "O 2.403 0.167 1.679", "O -0.083 -1.618 -0.225", "Zr -1.694 -0.257 -0.608", "O -1.200 0.066 -2.493", "O -3.104 -1.602 -0.396", "O -3.234 1.399 -1.008", "O -1.404 0.736 1.154", "P -0.627 2.119 1.219", "O 0.524 1.907 2.306", "O -1.508 3.224 1.707", "O -0.005 2.295 -0.165", "O 2.006 -2.826 1.465", "H 1.031 1.287 -0.671", "H 3.887 -2.574 -0.939", "H 2.857 -0.073 2.501", "H -0.834 0.870 -2.890", "H -3.077 2.003 -1.752", "H -0.375 -2.519 -0.009", "H 1.915 -3.605 2.024", "H 1.235 1.242 2.048", "H -3.536 -2.097 -1.109", "H 1.345 0.351 -1.918", "H -3.541 1.949 -0.268"], "intermediate 3": ["O -0.351 -1.075 -1.464", "Zr -1.497 0.510 -0.876", "O -1.363 1.696 -2.452", "O -2.339 2.322 0.322", "O 0.330 1.304 0.103", "Zr 2.132 0.275 0.450", "O 3.014 0.658 -1.267", "O -3.334 -0.199 -1.106", "O 3.209 1.161 1.831", "O 2.610 -1.805 0.183", "P 1.482 -2.440 1.066", "O 0.373 -3.031 0.094", "O 1.899 -3.489 2.031", "O 0.907 -1.108 1.671", "O -1.588 -0.418 1.224", "H 0.332 -0.971 -2.144", "H -0.766 2.395 -2.750", "H -4.054 -0.528 -0.553", "H 3.207 0.218 -2.105", "H -2.556 2.170 1.257", "H 0.246 2.197 0.476", "H -2.206 -1.155 1.350", "H 0.039 -2.322 -0.555", "H -3.109 2.771 -0.063", "H -0.683 -0.742 1.505", "H 4.066 1.609 1.770"], "saddle 4": ["O -3.441 -0.545 0.593", "Zr -1.627 -0.585 1.307", "O -2.031 -0.746 3.256", "O -1.026 -2.330 0.389", "O -0.996 1.214 0.557", "Zr 0.837 0.255 -1.870", "O -1.060 0.199 -2.382", "O 0.889 -1.820 -1.179", "O 1.825 0.004 -3.542", "O 1.278 2.300 -1.486", "P 2.036 2.138 -0.121", "O 1.082 2.661 1.032", "O 3.362 2.793 -0.013", "O 2.017 0.563 -0.056", "O 0.592 -0.545 1.904", "H -4.225 -0.533 0.034", "H -1.373 -0.597 3.951", "H -1.696 -2.895 -0.025", "H -1.829 0.248 -1.794", "H 1.716 -2.157 -0.798", "H -1.626 1.729 0.031", "H 1.211 -0.170 1.217", "H 0.196 2.164 0.970", "H 0.118 -2.095 -0.540", "H 0.992 -1.364 2.233", "H 2.780 0.114 -3.668"], "the products' complex": ["O -3.423 -0.559 0.806", "Zr -1.579 -0.535 1.419", "O -1.796 -0.822 3.382", "O -0.974 -2.200 0.352", "O -1.133 1.387 0.850", "Zr 1.013 0.170 -1.996", "O -0.922 0.198 -2.323", "O 0.976 -1.861 -1.196", "O 1.921 -0.137 -3.707", "O 1.350 2.245 -1.653", "P 2.047 2.151 -0.251", "O 1.058 2.700 0.850", "O 3.363 2.824 -0.124", "O 2.054 0.574 -0.138", "O 0.666 -0.457 1.872", "H -4.289 -0.596 0.387", "H -2.626 -1.103 3.794", "H -1.655 -2.750 -0.064", "H -1.580 0.399 -1.638", "H 1.782 -2.215 -0.787", "H -1.807 1.891 0.370", "H 1.255 -0.102 1.147", "H 0.161 2.196 0.875", "H 0.180 -2.055 -0.545", "H 1.084 -1.267 2.204", "H 2.872 -0.079 -3.887"], "saddle 5": ["O -0.504 2.060 -1.880", "Zr -0.209 0.141 -2.404", "O -1.679 -0.912 -1.464", "O -0.117 -0.178 -4.348", "O 1.348 -0.433 -1.389", "Zr 1.790 -0.907 0.487", "O 3.272 0.353 0.807", "O 2.665 -2.674 0.439", "O -0.307 -1.697 0.712", "O -1.388 0.095 2.362", "P -1.821 1.274 1.496", "O -2.796 0.764 0.336", "O -0.491 1.750 0.744", "O -2.506 2.397 2.199", "O 1.150 -0.342 2.564", "H -0.958 2.747 -2.390", "H -2.319 -1.484 -1.915", "H 0.525 -0.673 -4.879", "H 3.572 0.990 1.467", "H 3.592 -2.862 0.648", "H -0.839 -1.604 -0.125", "H -0.843 -1.190 1.384", "H -2.409 0.099 -0.300", "H -0.588 2.027 -0.212", "H 1.680 0.331 3.019", "H 0.177 -0.075 2.643"], "intermediate 4": ["O -0.279 1.970 -1.845", "Zr -0.264 0.074 -2.519", "O -1.804 -0.838 -1.537", "O -0.201 -0.197 -4.479", "O 1.223 -0.604 -1.473", "Zr 1.592 -0.696 0.493", "O 2.888 0.764 0.744", "O 2.732 -2.302 0.605", "O -0.427 -1.805 0.617", "O -1.429 0.028 2.441", "P -1.540 1.204 1.493", "O -2.615 0.913 0.352", "O -0.116 1.192 0.690", "O -1.821 2.550 2.062", "O 1.088 -0.640 2.733", "H -0.717 2.750 -2.215", "H -2.514 -1.339 -1.966", "H 0.428 -0.680 -5.034", "H 2.898 1.695 1.000", "H 3.577 -2.453 1.053", "H -0.975 -1.638 -0.196", "H -0.984 -1.453 1.351", "H -2.368 0.205 -0.310", "H -0.150 1.690 -0.180", "H 1.641 -0.043 3.263", "H 0.136 -0.348 2.858"], "saddle 6": ["O -0.171 1.950 -1.609", "Zr -0.280 0.063 -2.518", "O -1.815 -0.847 -1.570", "O -0.150 -0.104 -4.481", "O 1.193 -0.607 -1.489", "Zr 1.566 -0.598 0.504", "O 2.994 0.765 0.643", "O 2.659 -2.232 0.670", "O -0.434 -1.805 0.640", "O -1.350 0.090 2.494", "P -1.373 1.236 1.496", "O -2.517 0.970 0.400", "O -0.006 1.134 0.660", "O -1.589 2.612 2.032", "O 1.137 -0.595 2.756", "H -0.842 2.636 -1.757", "H -2.571 -1.288 -1.989", "H 0.567 -0.419 -5.050", "H 2.974 1.731 0.690", "H 2.509 -3.182 0.763", "H -0.991 -1.655 -0.163", "H -0.982 -1.461 1.381", "H -2.321 0.250 -0.253", "H -0.083 1.664 -0.426", "H 1.695 -0.003 3.285", "H 0.181 -0.303 2.889"], "intermediate 5": ["O -1.155 0.788 -1.163", "Zr -1.710 -0.431 0.684", "O -1.991 -1.989 1.905", "O -3.186 0.746 1.312", "O -0.140 0.472 1.502", "Zr 1.651 1.242 1.267", "O 1.556 3.240 1.232", "O 2.630 0.922 2.963", "O -3.313 -1.152 -0.847", "O 2.836 -0.272 0.220", "P 2.322 -0.046 -1.228", "O 3.554 0.305 -2.185", "O 1.619 -1.204 -1.864", "O 1.449 1.224 -1.011", "O -0.562 -1.949 -0.581", "H -1.432 0.472 -2.037", "H -1.497 -2.818 1.962", "H -4.144 0.748 1.187", "H 1.311 3.825 0.500", "H 3.406 0.467 3.312", "H -4.000 -0.530 -1.136", "H 0.262 -1.676 -1.091", "H 4.105 1.045 -1.876", "H -0.368 -2.804 -0.167", "H -0.180 1.001 -1.219", "H -3.023 -1.629 -1.642"], "saddle 7": ["O -1.027 1.152 -1.104", "Zr -1.588 0.143 0.836", "O -2.127 -1.247 2.170", "O -2.601 1.687 1.577", "O 0.254 0.581 1.431", "Zr 2.184 0.520 1.221", "O 2.930 -0.292 2.869", "O 2.974 2.314 0.947", "O -3.528 -0.143 -0.452", "O 2.580 -0.800 -0.314", "P 1.950 -0.563 -1.734", "O 3.151 -0.744 -2.788", "O 0.949 -1.633 -2.079", "O 1.442 0.868 -1.760", "O -1.096 -1.652 -0.470", "H -0.058 1.063 -1.404", "H -1.944 -2.196 2.188", "H -3.517 1.987 1.509", "H 3.715 0.000 3.355", "H 2.535 3.130 0.664", "H -4.381 0.075 -0.041", "H -0.311 -1.653 -1.112", "H 3.863 -0.089 -2.688", "H -1.114 -2.521 -0.042", "H -1.585 1.010 -1.884", "H -3.650 -0.997 -0.897"]}, "run_times": ["search by a learned potential (OrbMol-v2) plus a model of solvation (26 atoms): 634 s on 32 vCPUs (AMD EPYC).", "convergence of saddles, with the descents to their ends, by B3LYP-D4 in C-PCM water, in PySCF, 12 runs (26 atoms): 871 to 1,739 s each on 16 vCPUs (AMD EPYC, Intel Xeon).", "relaxation of the lowest candidates by B3LYP-D4 in C-PCM water, in PySCF, 13 runs (26 atoms): 61 to 1,526 s each on 16 vCPUs (AMD EPYC, Intel Xeon).", "search by a learned potential (OrbMol-v2) plus a model of solvation, 6 runs (11 to 26 atoms): 87 to 2,713 s each on 16 vCPUs (AMD EPYC, Intel Xeon).", "vibrations by B3LYP-D4 in C-PCM water, in PySCF, 16 runs (26 atoms): 648 to 1,182 s each on 32 vCPUs (AMD EPYC, Intel Xeon).", "def2-TZVPD single points in PySCF, in four functionals in SMD water, and in ωB97M-V also in C-PCM and a vacuum, 22 runs (26 atoms): 915 to 1,402 s each on 8 vCPUs (AMD EPYC, Intel Xeon).", "relaxation of the lowest candidates by B3LYP-D4 in C-PCM water, in PySCF, 2 runs (14 to 15 atoms): 233 to 240 s each on 8 vCPUs (AMD EPYC).", "vibrations by B3LYP-D4 in C-PCM water, in PySCF, 2 runs (14 to 15 atoms): 203 to 340 s each on 16 vCPUs (AMD EPYC).", "relaxation of the lowest candidates by B3LYP-D4 in C-PCM water, in PySCF, 3 runs (8 to 11 atoms): 66 to 184 s each on 4 vCPUs (AMD EPYC).", "vibrations by B3LYP-D4 in C-PCM water, in PySCF, 3 runs (8 to 11 atoms): 79 to 162 s each on 4 vCPUs (AMD EPYC).", "search by a learned potential (OrbMol-v2) plus a model of solvation, 2 runs (8 to 9 atoms): 161 to 228 s each on 4 vCPUs (AMD EPYC).", "def2-TZVPD single points in PySCF, in four functionals in SMD water, and in ωB97M-V also in C-PCM and a vacuum, 5 runs (8 to 15 atoms): 99 to 511 s each on 4 vCPUs (AMD EPYC, Intel Xeon)."]}